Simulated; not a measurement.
{"formula": "C6H6BrFeNO3S2", "space_group": "P2_1/c", "property": "orbital make-up of the electronic states", "method": {"name": "r²SCAN+rVV10, with Löwdin's projections of the states", "program": "our DFT code", "known_error": "In our tests on 61 crystals, our DFT code and VASP agreed within 0.05 eV on a centre and 1 point on a share nine times in ten, but another choice of orbitals often changes a share by 10 to 60% of itself, and typically moves a centre by 0.1 eV, or by 0.3 for an early metal's d and 0.7 for a metal's p."}, "notes": ["Our DFT code projects the states on free atoms' orbitals, made orthogonal by Löwdin's method, and our own script averages over energy, so counts and shares are approximate.", "A shell's centre is the mean energy of the middle 80% of its filled states, over all its element's atoms, and its marks are the means around their 10% and 90% points. Its count includes its share of the bonds, so a formally empty shell has one too.", "What a shell has below the lowest energy that is counted, as in the 2s bands of N, O and F, is left out, so its count can be short.", "Energies are from the valence-band top, and states are counted down to −12 eV. A shell may have gaps between its marks, so its centre is a mean and needn't be a level. Weight in a distant band can pull a mark far out, and the centre too.", "The shares of the highest filled and the lowest empty state are means over any states that are degenerate with them. Those within 0.3 eV can differ, since a flatter band nearby can outweigh that state.", "The rest of the states lies in shells that aren't named, such as most elements' outer s, or in no orbital, as between the atoms. Most metals' empty p shells aren't projected on, so their neighbours' counts and shares take in part of that weight.", "These states are calculated without spin–orbit coupling, which would split Br 4p.", "The remaining notes are on the crystal's structure and ground state.", "In a crystal of molecules, the gap in r²SCAN+rVV10 was typically 35 to 45% narrower than by G₀W₀ in our tests."], "structure": {"cell": {"a": 6.194, "b": 11.575, "c": 15.299, "beta": 104.57}, "sites": [["N", "4e", 0.196, 0.2012, 0.0388], ["H", "4e", 0.055, 0.0654, 0.097], ["H", "4e", 0.0893, 0.6999, 0.4118], ["H", "4e", 0.1047, 0.6161, 0.5103], ["H", "4e", 0.174, 0.1616, 0.9033], ["H", "4e", 0.3258, 0.0611, 0.9835], ["H", "4e", 0.4473, 0.1962, 0.9689], ["Fe", "4e", 0.4554, 0.0125, 0.6875], ["C", "4e", 0.0028, 0.1419, 0.0548], ["C", "4e", 0.267, 0.5727, 0.1085], ["C", "4e", 0.2764, 0.2051, 0.5849], ["C", "4e", 0.2919, 0.3473, 0.4694], ["C", "4e", 0.3002, 0.0702, 0.3108], ["C", "4e", 0.3963, 0.5515, 0.2844], ["O", "4e", 0.1394, 0.6248, 0.0568], ["O", "4e", 0.1405, 0.1199, 0.3094], ["O", "4e", 0.3601, 0.5887, 0.3483], ["S", "4e", 0.1715, 0.1479, 0.6691], ["S", "4e", 0.4979, 0.1271, 0.5689], ["Br", "4e", 0.294, 0.6395, 0.6992]], "relaxed_in": "r²SCAN+rVV10", "starting_structure": "a measured one from the Crystallography Open Database"}, "values": {"filled_shells": {"N 2p": {"electrons_per_atom": 2.8, "centre_eV": -5.03, "lower_mark_eV": -8.2, "upper_mark_eV": -0.3}, "H 1s": {"electrons_per_atom": 0.6, "centre_eV": -5.3, "lower_mark_eV": -8.0, "upper_mark_eV": -3.3}, "Fe 3d": {"electrons_per_atom": 6.8, "centre_eV": -2.22, "lower_mark_eV": -6.2, "upper_mark_eV": -0.5}, "C 2p": {"electrons_per_atom": 2.4, "centre_eV": -5.78, "lower_mark_eV": -7.8, "upper_mark_eV": -3.5}, "O 2p": {"electrons_per_atom": 4.4, "centre_eV": -6.64, "lower_mark_eV": -9.2, "upper_mark_eV": -4.0}, "S 3p": {"electrons_per_atom": 4.2, "centre_eV": -2.23, "lower_mark_eV": -5.9, "upper_mark_eV": -0.2}, "Br 4p": {"electrons_per_atom": 5.5, "centre_eV": -1.3, "lower_mark_eV": -2.6, "upper_mark_eV": -0.4}}, "shares_within_0.3_eV_of_the_valence_band_top_percent": {"S 3p": 56, "N 2p": 15, "Fe 3d": 11, "Br 4p": 10, "H 1s": 3, "C 2p": 3, "O 2p": 1, "the rest": 1}, "shares_within_0.3_eV_of_the_conduction_band_bottom_percent": {"Fe 3d": 42, "Br 4p": 14, "C 2p": 11, "S 3p": 9, "O 2p": 4, "N 2p": 1, "H 1s": 1, "the rest": 18}, "shares_of_the_highest_filled_state_percent": {"S 3p": 35, "N 2p": 27, "Br 4p": 17, "Fe 3d": 9, "H 1s": 6, "C 2p": 4, "the rest": 2}, "shares_of_the_lowest_empty_state_percent": {"Fe 3d": 42, "Br 4p": 13, "C 2p": 10, "S 3p": 8, "O 2p": 4, "N 2p": 1, "H 1s": 1, "the rest": 21}}, "ground_state": {"method": "r²SCAN+rVV10", "program": "our DFT code", "energy_above_hull_meV_per_atom": 263, "magnetic_order": "none"}, "notes_on_the_results": {"notes": ["The remaining notes are on the crystal's structure and ground state.", "Its volume ends 7% smaller than in the measured structure from which it began. The calculation leaves out thermal and zero-point expansion."]}, "run_times": {"this_property": ["Our DFT code, r²SCAN+rVV10 single point with density of states (80 atoms, 36 k-points, 180-point k-mesh for the density of states): 5.7 min on 16 vCPUs (Intel Xeon)."]}}